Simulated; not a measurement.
{"material": "amorphous Si₃₈Ba₂₈Pb₂₂Te₁₂ oxide", "nominal_atomic_percent": {"Ba": 11.2, "O": 60.0, "Pb": 8.8, "Si": 15.2, "Te": 4.8}, "how_its_cells_were_made": "The learned potential PET-MAD-S 1.6 cooled 6 melts of about 99 atoms (starting temperature 3600 to 4300 K) at 79 to 95 K/ps, with its pressure corrected to DFT's, to 45% of their starting temperature, and then to 300 K in a few ps. VASP, in r²SCAN+rVV10 without spin, then relaxed each glass's atoms and volume at 0 K. Springs kept the hot anions from pairing. So fast a quench leaves more disorder than a real glass has, and the composition may really crystallise or unmix.", "cell": "Number 1 of 6. One cell's values scatter about the glass's.", "atoms_in_the_cell": {"Ba": 11, "O": 60, "Pb": 9, "Si": 15, "Te": 5}, "structure": {"method": "A learned potential's quench, last relaxed in r²SCAN+rVV10 by our DFT code.", "cubic_cell_side_angstrom": 11.998, "positions_angstrom": {"Ba": [[1.48, 9.3, 9.34], [3.95, 2.97, 9.52], [1.99, 0.72, 6.77], [7.34, 2.17, 0.38], [8.43, 6.49, 11.24], [3.37, 1.19, 1.53], [6.62, 0.88, 7.58], [10.42, 3.79, 8.54], [10.0, 1.7, 4.51], [5.06, 4.91, 2.47], [4.09, 8.27, 0.59]], "O": [[11.5, 8.04, 7.6], [4.94, 3.8, 11.93], [7.47, 11.62, 1.05], [6.34, 4.95, 9.95], [5.66, 8.04, 4.76], [6.39, 9.65, 11.82], [11.72, 7.95, 1.78], [5.6, 7.99, 10.13], [4.36, 0.82, 5.47], [8.02, 9.01, 9.78], [11.97, 10.09, 0.17], [3.9, 7.26, 2.94], [2.88, 3.01, 5.47], [2.26, 1.93, 11.38], [0.28, 6.01, 5.15], [5.07, 2.88, 6.97], [7.49, 3.24, 2.82], [11.7, 3.14, 10.85], [8.25, 7.42, 4.96], [7.45, 9.46, 3.42], [1.87, 9.38, 1.89], [1.36, 11.75, 2.88], [11.87, 5.97, 9.29], [11.58, 3.6, 6.23], [10.9, 8.29, 10.14], [1.06, 9.43, 4.5], [9.34, 0.74, 7.74], [4.06, 5.95, 10.45], [2.63, 3.66, 2.16], [3.2, 10.31, 4.18], [10.44, 4.29, 3.96], [7.14, 6.72, 2.9], [5.29, 0.06, 11.49], [6.55, 2.28, 9.81], [5.99, 6.2, 0.31], [4.22, 5.72, 5.05], [3.14, 7.99, 5.51], [0.14, 2.4, 2.62], [2.27, 10.11, 6.87], [1.53, 7.9, 11.74], [5.76, 1.25, 2.66], [10.68, 5.95, 0.37], [8.58, 3.86, 10.58], [9.82, 5.73, 5.84], [1.31, 2.29, 8.75], [7.4, 1.36, 4.82], [0.43, 5.4, 2.14], [9.4, 6.63, 8.67], [3.5, 10.3, 10.6], [4.32, 5.25, 7.92], [4.94, 10.71, 1.75], [10.07, 11.76, 2.74], [5.89, 10.6, 9.4], [11.47, 11.11, 8.84], [11.52, 0.09, 6.11], [6.21, 6.98, 7.82], [7.77, 3.78, 8.0], [4.1, 0.46, 9.01], [9.94, 6.62, 2.92], [5.38, 3.09, 4.41]], "Pb": [[11.15, 7.96, 5.37], [0.72, 5.37, 11.31], [6.26, 4.83, 6.55], [10.16, 10.25, 10.67], [8.97, 10.08, 1.88], [2.42, 5.06, 6.35], [8.14, 8.1, 7.57], [5.63, 11.26, 3.97], [11.7, 0.37, 1.46]], "Si": [[0.73, 8.8, 0.8], [4.21, 7.25, 4.5], [6.51, 9.33, 10.21], [7.07, 7.98, 3.92], [6.61, 2.2, 3.68], [5.34, 5.21, 11.26], [11.15, 4.84, 5.35], [2.46, 9.45, 5.45], [7.35, 3.66, 9.56], [1.8, 10.27, 3.24], [6.03, 11.05, 0.62], [4.55, 11.39, 10.09], [10.92, 7.22, 8.89], [11.16, 6.41, 1.82], [4.39, 2.43, 5.56]], "Te": [[10.37, 11.26, 7.3], [1.11, 3.88, 3.18], [4.55, 6.95, 8.76], [8.73, 5.64, 4.09], [0.71, 1.64, 10.4]]}}, "density": {"method": "The volume that VASP's r²SCAN+rVV10 gave after the learned potential's quench.", "known_error": "It was 4% from the measured density (root mean square) in 45 oxide glasses and dense films.", "g_per_cm3": 5.19}, "thermal_conductivity": {"method": "Calculated by the harmonic theory of Allen and Feldman, in r²SCAN+rVV10 without spin, by our plane-wave PAW DFT code. That relaxed the cell's atoms again at its volume, to 0.003 eV/Å, and found its force constants by perturbation theory, at 500 eV and Γ. They were interpolated to 4×4×4 wavevectors, with the long-ranged forces of the Born charges. A mode's diffusivity sums its couplings to the others by the heat flux, and we gave that sum's delta function a Gaussian's standard deviation of 0.96 meV, which is four spacings of the lower half of the modes. The modes have Bose–Einstein statistics, and the structure is frozen at every temperature. Anharmonicity, the long free paths of sound waves, any electrons' heat and a film's interfaces are left out.", "known_error": "It usually reads low, and it failed its check on films. For about 55 bulk oxide glasses at room temperature, it gave a median 0.8 of the measured value, and 0.65 to 1.1 for eight in ten. About a quarter of those were measured as diffusivities, which we multiplied by our own heat capacities. For 19 oxide and nitride films the median was 0.8 too, but that range was 0.5 to 1.6, and it predicted the changes between one laboratory's films no better than assuming none. In–Zn and In–Ga–Zn oxides read 0.45 to 0.75, and no oxide of Hf or Zr could be checked. Other temperatures are nearly unchecked, and the cold values can be much lower still, as Si₃N₄'s was at 100 K.", "at_300_k_w_per_m_k": 0.35, "along_x_y_and_z_at_300_k_w_per_m_k": [0.357, 0.357, 0.336], "by_temperature_w_per_m_k": {"100 K": 0.241, "150 K": 0.286, "200 K": 0.315, "250 K": 0.335, "300 K": 0.35, "400 K": 0.37, "500 K": 0.382, "600 K": 0.39}}, "dielectric_response": {"method": "Perturbation theory in r²SCAN+rVV10 by our DFT code, on a shifted 2×2×2 mesh, with the ions' part from the harmonic modes at Γ. One soft mode can dominate that part in a cell.", "known_error": "These weren't themselves checked against measurements. In 356 oxide cells both constants were a median 2% above those of a method in VASP, whose static constant erred by about 25% against measured oxides. That one was 1.6 to 1.8 times too high for five of nine films with much La or Zr, and only 0.4 to 0.6 of the four highest measured constants, those of Nb₂O₅, SrTa₂O₆, LaLuO₃ and a bismuth borate.", "electronic_dielectric_constant": 3.35, "static_dielectric_constant": 12.4, "mean_born_charges_e": {"Ba": 2.73, "O": -1.96, "Pb": 2.76, "Si": 3.08, "Te": 3.26}}, "run_times": ["r²SCAN+rVV10 relaxation, perturbation theory with a field and Allen–Feldman sums in our DFT code (100 atoms): 629 s on 16 vCPUs (AMD EPYC)."]}